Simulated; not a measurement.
{"material": "R-3m KLaTe₂(10-14) on Cmcm CsCuO(100)", "family": "junctions of semiconductors and insulators", "design": {"substrate": "CsCuO", "film": "KLaTe2", "fit": 1}, "method": "One abrupt interface between two stoichiometric slabs in vacuum, at 0 K, with the film strained to the substrate. Indices are on the axes of each space group's standard setting. Each crystal was relaxed beforehand in r²SCAN+rVV10 in VASP. The learned potential PET-MAD ranked its faces and endings, and with D3 chose the arrangement, and but for magnetic metals and some other magnets set the film's thinning and inner displacements and each slab's far face, which DFT holds as they are. r²SCAN+rVV10 in our DFT code (PAW, 480 eV, dipole correction) relaxed up to 6 Å on each side of the interface, and the same atoms of each slab alone, for up to three pairs of endings. The values are those of the pair with the highest work of separation less the cost of its two cuts, which is the potential's less what the bare slabs gain in DFT. Band edges are those of the unstrained bulk crystals in HSE06, plus any spin–orbit shift from r²SCAN in VASP, lined up by the atoms' potentials in each slab's middle, and followed to the interface along any field there.", "check_against_measurements": {"summary": "The valence offsets were compared with published measurements on 103 pairs, whatever face was measured, and the conduction offsets on 40, many of them derived from measured gaps. They were 0.91 and 0.93 eV off (root mean square). Half of the valence offsets were within 0.38 eV, but 19 missed by over 1 eV, and the worst by 3.9 eV. Sorted afterwards, those with a face that is said to be made neutral by a partly filled plane, or with a warning of a field, did no better than predicting no change, and those with a gap of over 6 eV were about 1.2 eV off. The work and the dipole are unchecked. About a fifth of the library was added after this comparison: most of its magnets, ordered alloys and semimetals, every crystal of over 24 atoms, and those with Pr, Nd or a noble gas.", "properties": {"valence offset": {"bar": "missed, with a mean error in a change of 0.92 eV, against a bar of 0.35 and 1.76 for predicting no change", "least_change_taken_as_resolved": "0.95 eV"}, "conduction offset": {"bar": "missed, with a mean error in a change of 0.70 eV, against a bar of 0.35 and 1.42 for predicting no change", "least_change_taken_as_resolved": "0.95 eV"}}}, "known_limit": "Our DFT code often warns that a k-mesh, which is shifted off Γ, lacks the crystal's symmetry. For 107 bulk crystals with that warning, the HSE06 gaps were within 0.1 eV of VASP's. Its effect on the slabs is untested.", "warnings": ["Nothing tests how far the two crystals would react in time, or whether this interface could be grown. Other faces, endings or oxygen contents can give very different values."], "caution": "Some of these results are doubtful; see the notes after them.", "substrate": {"formula": "CsCuO", "space_group": "Cmcm", "lattice_lengths_A": [6.007, 10.218, 4.916], "face": "(100)", "cells_in_the_ending": 1, "outer_planes_before_relaxing": "Cs₂Cu₂O₂, Cs₂Cu₂O₂ at 3.0 Å", "on_the_relaxed_bare_face": "each element's outermost atom lies at a depth of 0.0 Å for Cs, 0.1 Å for Cu and 0.1 Å for O", "hse06_gap_eV": 2.19, "r2scan_rvv10_gap_without_spin_orbit_coupling_eV": 1.18, "spin_orbit_coupling_included": true, "bare_ionisation_energy_eV": 3.31, "bare_electron_affinity_eV": 1.12}, "film": {"formula": "KLaTe2", "space_group": "R-3m", "lattice_lengths_A": [4.692, 4.692, 24.261], "face": "(10-14)", "cells_in_the_ending": 1, "outer_planes_before_relaxing": "KLaTe₂, KLaTe₂ at 3.5 Å", "on_the_relaxed_bare_face": "each element's outermost atom lies at a depth of 0.0 Å for Te, 0.1 Å for K and 0.3 Å for La", "note": "The lattice lengths are the unstrained crystal's, and the bare levels the strained film's.", "hse06_gap_eV": 1.96, "r2scan_rvv10_gap_without_spin_orbit_coupling_eV": 1.93, "spin_orbit_coupling_included": true, "bare_ionisation_energy_eV": 4.87, "bare_electron_affinity_eV": 2.91}, "fit": "1 cell of KLaTe₂(10-14) on 1 of CsCuO(100), with [1-210] along [001], in 50.2 Å² and 72 atoms; the film is strained by +5.0% and +4.8% in the plane and −1.6% along its normal", "values": {"valence_offset_eV": 0.15, "conduction_offset_eV": -0.08, "work_of_separation_J_per_m2": 0.76, "shortest_distance_across_A": 2.2, "interface_dipole_eV": 1.71, "alignment": "between types I and II, as the two conduction edges are nearly level"}, "standard_errors": {}, "definitions": {"valence_offset_eV": "The film's valence edge less the substrate's.", "conduction_offset_eV": "The film's conduction edge less the substrate's.", "work_of_separation_J_per_m2": "The energy to part the interface into two relaxed slabs, with the film still strained.", "shortest_distance_across_A": "The shortest distance between an atom of the substrate and one of the film.", "interface_dipole_eV": "How far joining raises the film's levels against the substrate's, from where a common vacuum level puts them."}, "search": ["the learned potential PET-MAD, with D3's dispersion, relaxed 32 placings, and has a work of separation of 0.78 J/m² for this one", "CsCuO ends, before relaxing and in one cell of its face, in Cs₂Cu₂O₂, Cs₂Cu₂O₂ at 3.0 Å", "KLaTe₂ ends, before relaxing and in one cell of its face, in KLaTe₂, KLaTe₂ at 3.5 Å"], "other_endings": [], "bonding": "shortest distance across 2.20 Å (La–O, the film's atom first); contacts within 1.17 times their covalent radii and 0.7 Å of both atoms' shortest: La–O 2.0 per nm² at 2.20 Å, Te–Cs 6.0 per nm² at 3.84–3.89 Å, K–Cs 6.0 per nm² at 4.43–4.48 Å", "structure": {"cell_A": [[4.916, 0.0, 0.0], [0.0, 10.218, 0.0], [0.0, 0.0, 56.0]], "symbols": "Cs Cs Cu Cu O O Cs Cs Cu Cu O O Cs Cs Cu Cu O O Cs Cs Cu Cu O O Cs Cs Cu Cu O O Cs Cs Cu Cu O O Cs Cs Cu Cu O O Cs Cs Cu Cu O O Te K La Te Te K La Te Te K La Te Te K La Te Te K La Te Te K La Te", "substrate_atoms": 48, "positions_from_the_learned_potential_A": [[3.69, 8.2, 7.46], [1.23, 2.04, 7.45], [4.91, 5.12, 7.6], [2.45, 5.12, 7.6], [3.68, 3.78, 7.61], [1.22, 6.46, 7.61], [3.69, 3.24, 10.53], [1.24, 6.99, 10.53], [4.92, 0.0, 10.39], [2.46, 0.01, 10.39], [3.68, 8.88, 10.39], [1.23, 1.34, 10.38], [3.69, 8.38, 13.49], [1.23, 1.84, 13.49], [0.0, 5.11, 13.49], [2.46, 5.11, 13.49], [3.69, 3.76, 13.49], [1.23, 6.45, 13.49], [3.69, 3.27, 16.49], [1.23, 6.95, 16.49], [0.0, 0.0, 16.49], [2.46, 0.0, 16.49], [3.69, 8.87, 16.49], [1.23, 1.34, 16.49], [3.69, 8.38, 19.5], [1.23, 1.84, 19.5], [0.0, 5.11, 19.5], [2.46, 5.11, 19.5], [3.69, 3.76, 19.5], [1.23, 6.45, 19.5], [3.69, 3.27, 22.5], [1.23, 6.95, 22.5], [0.0, 0.0, 22.5], [2.46, 0.0, 22.5], [3.69, 8.87, 22.5], [1.23, 1.34, 22.5], [3.72, 8.4, 25.43], [1.28, 1.77, 25.52], [0.02, 5.11, 25.51], [2.47, 5.12, 25.51], [3.7, 3.79, 25.56], [1.25, 6.45, 25.48], [3.79, 3.21, 28.49], [1.29, 6.73, 28.48], [2.52, 10.13, 28.37], [0.06, 10.13, 28.37], [1.29, 9.42, 29.51], [3.75, 0.6, 27.25], [1.29, 2.76, 48.55], [3.75, 5.67, 48.44], [3.75, 0.7, 48.21], [1.29, 8.66, 48.31], [3.74, 0.44, 45.12], [1.29, 3.32, 45.12], [1.3, 8.4, 45.12], [3.75, 6.18, 45.0], [1.29, 8.32, 41.89], [3.75, 0.97, 41.78], [3.75, 6.07, 41.78], [1.3, 3.83, 41.67], [3.75, 5.94, 38.57], [1.29, 8.81, 38.46], [1.3, 3.7, 38.46], [3.76, 1.46, 38.35], [1.29, 3.56, 35.29], [3.76, 6.49, 35.07], [3.76, 1.31, 35.13], [1.3, 9.33, 35.01], [3.75, 1.31, 31.89], [1.3, 4.13, 32.07], [1.31, 9.23, 31.7], [3.75, 6.82, 31.45]], "relaxed_positions_A": [[3.69, 8.2, 7.46], [1.23, 2.04, 7.45], [4.91, 5.12, 7.6], [2.45, 5.12, 7.6], [3.68, 3.78, 7.61], [1.22, 6.46, 7.61], [3.69, 3.24, 10.53], [1.24, 6.99, 10.53], [4.92, 0.0, 10.39], [2.46, 0.01, 10.39], [3.68, 8.88, 10.39], [1.23, 1.34, 10.38], [3.69, 8.38, 13.49], [1.23, 1.84, 13.49], [0.0, 5.11, 13.49], [2.46, 5.11, 13.49], [3.69, 3.76, 13.49], [1.23, 6.45, 13.49], [3.69, 3.27, 16.49], [1.23, 6.95, 16.49], [0.0, 0.0, 16.49], [2.46, 0.0, 16.49], [3.69, 8.87, 16.49], [1.23, 1.34, 16.49], [3.69, 8.38, 19.5], [1.23, 1.84, 19.5], [0.0, 5.11, 19.5], [2.46, 5.11, 19.5], [3.69, 3.76, 19.5], [1.23, 6.45, 19.5], [3.69, 3.27, 22.5], [1.23, 6.95, 22.5], [0.0, 0.0, 22.5], [2.46, 0.0, 22.5], [3.69, 8.87, 22.5], [1.23, 1.34, 22.5], [3.72, 8.41, 25.43], [1.27, 1.75, 25.5], [0.02, 5.12, 25.51], [2.48, 5.12, 25.51], [3.71, 3.8, 25.55], [1.25, 6.45, 25.48], [3.78, 3.2, 28.46], [1.28, 6.73, 28.47], [2.52, 10.13, 28.39], [0.05, 10.12, 28.39], [1.29, 9.39, 29.51], [3.75, 0.61, 27.26], [1.29, 2.75, 48.56], [3.75, 5.66, 48.46], [3.75, 0.69, 48.22], [1.29, 8.65, 48.32], [3.74, 0.42, 45.13], [1.29, 3.31, 45.13], [1.29, 8.39, 45.14], [3.75, 6.17, 45.01], [1.29, 8.31, 41.9], [3.75, 0.96, 41.79], [3.75, 6.06, 41.79], [1.3, 3.82, 41.68], [3.75, 5.93, 38.58], [1.29, 8.8, 38.47], [1.29, 3.69, 38.47], [3.76, 1.44, 38.36], [1.3, 3.55, 35.29], [3.75, 6.5, 35.07], [3.75, 1.31, 35.14], [1.3, 9.33, 35.01], [3.75, 1.33, 31.86], [1.29, 4.14, 32.06], [1.29, 9.23, 31.7], [3.75, 6.84, 31.43]], "largest_force_eV_per_A": 0.027}, "notes_on_the_results": {"warnings": ["In the slab of KLaTe₂, the elements' potentials have shifted from the bulk's by amounts that differ by 0.28 eV, and their mean places its edges.", "The joined cell has rearranged, moving an atom of O in CsCuO by 2.9 Å, and another search could end elsewhere.", "The calculated cell of CsCuO differs in shape from its measured one by over 5%, so the fit and the strains may not be the real crystal's."]}, "run_times": ["structure search with the learned potential PET-MAD and D3 (72 atoms): 226 s on 16 vCPUs (AMD EPYC).", "r²SCAN+rVV10 potentials and edges of a bulk crystal in our DFT code, 2 runs (4 to 6 atoms): 5 s each on 16 vCPUs (AMD EPYC).", "HSE06 band edges of a bulk crystal in our DFT code, 2 runs (4 to 6 atoms): 8 to 9 s each on 16 vCPUs (AMD EPYC).", "r²SCAN+rVV10 relaxation of a slab in our DFT code, 3 runs (24 to 72 atoms): 46 to 157 s each on 16 vCPUs (AMD EPYC, Intel Xeon).", "r²SCAN+rVV10 single point of a slab in our DFT code, 3 runs (24 to 72 atoms): 18 to 95 s each on 16 vCPUs (AMD EPYC, Intel Xeon)."]}